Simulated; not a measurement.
{"formula": "InGaN2", "space_group": "Pmc2_1", "property": "point defect", "of": {"defect": "Si on Ga's site"}, "method": {"name": "HSE06 supercell at one k-point, with the atoms held where r²SCAN left them after a search in PBEsol, and corrected for its size", "program": "VASP 6.6.1, with our DFT code for the band gap and the permittivities, and pydefect 0.10.1 for the correction", "known_error": "Twenty donors' levels were 0.13 eV from measured ones on average, but the eight deeper than 0.1 eV were 0.3 off and the worst 1.2."}, "notes": ["Charges from +1 to −1 were calculated, in a supercell of 64 atoms whose images lie 10.4 Å apart. There, at one mean-value k-point, away from Γ, VASP relaxed eight defect structures with PBEsol, and then, with r²SCAN, the best at each charge that the defect held. A relaxation stops, often at its first step in the second functional, once it is predicted to gain under 4 meV more in the first or 8 meV in the second, and that gain is counted. One that runs out of steps may have up to 50 meV left. The size correction (after Kumagai and Oba) uses a static permittivity of 11.2 to 12.4 by axis.", "A DX centre isn't ruled out, since the search has missed that deep state of charge −1 in other such donors. Only the nearest neighbours are listed, so longer bonds may be left out.", "A shallow level's depth isn't the hybrid's own, since the model takes its mass and permittivity from the study in r²SCAN."], "caution": "Some of these results are doubtful; see the notes after them.", "structure": {"cell": {"a": 3.344, "b": 5.855, "c": 5.452}, "sites": [["In", "2a", 0, 0.1736, 0], ["Ga", "2b", 0.5, 0.3394, 0.499], ["N", "2a", 0, 0.1838, 0.6014], ["N", "2b", 0.5, 0.3573, 0.1423]], "relaxed_in": "r²SCAN", "starting_structure": "an ordered model of a disordered alloy, made by putting other elements into a structure from the Materials Project or the Crystallography Open Database and relaxing it with the learned potential PET-OMat"}, "values": {"host_band_gap_eV": 1.59, "stable_charges": [1, 0], "transition_levels": [{"charges": "+1/0", "above_valence_band_eV": 1.57, "below_conduction_band_eV": 0.01, "kind": "shallow donor"}]}, "ground_state": {"method": "r²SCAN", "program": "our DFT code", "energy_above_hull_meV_per_atom": 33, "magnetic_order": "none"}, "notes_on_the_results": {"notes": ["VASP then ran HSE06 on two of the defect's structures and on the perfect cell, with the atoms held. Those are the states that were stable in r²SCAN or might become so, and the hybrid hasn't tested any other charge. The valence-band top is the perfect cell's highest level, moved by r²SCAN's step from its k-point to the true top, and the gap of 1.6 eV is HSE06's by our DFT code.", "As the Fermi level rises through the gap, the defect's charge goes from +1 to 0. (+1/0) is shallow: no deeper state of its electron was found, and a hydrogen-like model with a calculated band mass of 0.12 free-electron masses binds it by roughly 0.012 eV. No negative state was found to be stable in the gap.", "Counting from the valence-band top, the study from r²SCAN's energies, in the same gap, has (+1/0) shallow, about 0.012 eV from the conduction-band bottom by a hydrogen-like model.", "At a charge of +1, it has 4 N at 1.76 to 1.80 Å, where Ga had 4 N at 1.94 to 1.98 Å.", "In HSE06 some of the charge is in a band at a charge of 0, so that state is left out.", "These further numbers aren't settled. A state at a charge of 0 isn't counted, since some of the charge is in a band. If it is counted, then by HSE06's own states, at +1 and 0, (+1/0) lies 0.83 eV inside the conduction band. The energy of so spread an electron depends on the cell. At its one k-point, the perfect crystal's lowest empty level lies 1.21 eV above the conduction-band bottom, and the electron gains up to 0.15 eV by exchange with itself.", "The remaining notes are on the crystal's structure and ground state.", "At its size, the gap in r²SCAN is typically 20 to 40% too narrow, by our tests, and can be under half the real one."]}, "run_times": {"this_property": ["Our DFT code, r²SCAN single point (8 atoms, 90 k-points): 5 s on 4 vCPUs (AMD EPYC).", "Our DFT code, HSE06 single point (8 atoms, 160 k-points): 19 s on 16 vCPUs (AMD EPYC).", "Our DFT code, r²SCAN single point with band energies (8 atoms, 250 k-points, bands at 4 k-points): 8 s on 4 vCPUs (AMD EPYC).", "Our DFT code, r²SCAN DFPT Γ-point phonons, permittivity and Born charges with their ground state (8 atoms, 224 k-points, further k-points of its own for the field's response): 33 s on 16 vCPUs (AMD EPYC).", "pydefect, finite-size charge corrections, 8 runs: 3 s each on 4 vCPUs (AMD EPYC), summing to 24 s.", "Its runs, timed or not, include those on the perfect crystal, and the semilocal search for the defect's structures."]}}